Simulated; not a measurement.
{"formula": "Ti4MoCu", "space_group": "P4/mmm", "property": "magnetic ordering temperature, exchange couplings and magnons", "method": {"name": "r²SCAN linear response, with a classical Monte Carlo", "program": "The DFT code and UppASD 6.0.2"}, "notes": ["The spins are turned slightly, with all the electrons free to relax, and the energy is mapped on E = −Σ J e·e over pairs of unit vectors, so a positive J favours parallel spins.", "The Curie–Weiss temperature is much rougher than an ordering temperature, and can have the wrong sign where couplings compete.", "A coupling's neighbours are the number of such pairs that an atom of its first site has, on average.", "An element's sites are numbered as they come in the structure."], "caution": "Some of these results are doubtful; see the notes after them.", "values": {"curie_temperature_K": 21, "mean_field_temperature_K": 36, "curie_weiss_temperature_K": 36, "model_keeps_the_order": true, "magnon_bandwidth_meV": 118, "mean_spins_with_what_they_induce_μB": {"Ti1": 0.52}, "chief_couplings": [{"pair": "Ti1–Ti1", "distance_Å": 2.99, "neighbours": 1, "J_meV": 5.2}, {"pair": "Ti1–Ti1", "distance_Å": 3.15, "neighbours": 4, "J_meV": -1.22}, {"pair": "Ti1–Ti1", "distance_Å": 4.35, "neighbours": 4, "J_meV": 1.4}, {"pair": "Ti1–Ti1", "distance_Å": 4.46, "neighbours": 4, "J_meV": -0.34}, {"pair": "Ti1–Ti1", "distance_Å": 5.37, "neighbours": 4, "J_meV": 0.71}, {"pair": "Ti1–Ti1", "distance_Å": 9.05, "neighbours": 4, "J_meV": 0.2}]}, "structure": {"cell": {"a": 3.154, "c": 9.482}, "sites": [["Ti", "2g", 0, 0, 0.3422], ["Ti", "2h", 0.5, 0.5, 0.1579], ["Mo", "1a", 0, 0, 0], ["Cu", "1d", 0.5, 0.5, 0.5]], "relaxed_in": "r²SCAN", "starting_structure": "a calculated one from the Alexandria database"}, "ground_state": {"method": "r²SCAN", "program": "dft", "energy_above_hull_meV_per_atom": 81, "magnetic_order": "ferromagnetic", "kind_of_order_is_decided_in_this_method": false}, "notes_on_the_results": {"notes": ["In this calculation it is a metal. The moment on Cu (0.12 μB) counts as induced, and not as a spin. Induced moments are by Hirshfeld's partitioning.", "All of one atom's couplings add up to: Ti1 +9.38 meV. The model fades them out between 12 and 24 Å, and each sum is of the faded ones, though the chief couplings are given whole.", "In the model this order is stable against every small turn, so no spiral, canting or other order lies lower. But the DFT code, with all the couplings that its k-mesh gives and none faded out, warned that the order is unstable. So it is doubtful that the order holds, though the model keeps it.", "Moments this small change their size as they turn, which the model leaves out, so the temperatures may be wrong by a factor of two or more. Couplings that oppose this order cancel 51% of those that favour it. The Monte Carlo's figure is sensitive to errors in that share.", "The magnons are from linear spin-wave theory without anisotropy, and the stiffness D of ħω = Dq² is 58 meV Å², the geometric mean of three principal values that run from 34 to 75. That is an exchange stiffness A of 0.25 pJ/m. But the long waves depend too much on distant couplings for that to be given as a value. The higher magnons would be broadened by the electrons' spin flips. The model holds these small moments at a fixed size, so its magnons may be far off.", "The response is on a k-mesh of 972 points, with a smearing of 0.1 eV.", "A metal's distant couplings converge slowly. In our test on 142 metals of up to 16 atoms, by the force theorem, a k-mesh 1.5 times as fine, with the couplings faded out by 36 Å, changed the mean-field temperature by a median 1%. It changed those stiffnesses and magnon speeds that we would give as values by a median 3%, and one in ten by over 14%, and it reversed the order's stability against small turns in 9 of the metals.", "The remaining notes are on the crystal's structure and ground state.", "The magnetic order is undecided, since the lowest states are too close to rank with confidence. DFT often gives a metal weak moments that the real one lacks, so this one's may not be real."]}, "run_times": {"this_property": ["r²SCAN single point (6 atoms, 144 k-points, spin-polarised, light settings): 5 s on 4 vCPUs (AMD EPYC).", "r²SCAN single point with exchange couplings (6 atoms, 972 k-points, spin-polarised): 11 min on 8 vCPUs (Intel Xeon).", "UppASD, classical Heisenberg Monte Carlo temperature scan with the model's ground state and spin waves (2 spins and 1,225 couplings per cell, supercells of some thousands of spins): 4.2 min on 4 vCPUs (AMD EPYC).", "Together these used 1.7 vCPU-hours."]}}